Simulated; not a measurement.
{"formula": "NaCdVO4", "space_group": "Cmcm", "property": "Bader charges", "method": {"name": "r²SCAN, with Bader's analysis of the density", "program": "our DFT code", "known_error": "In our tests on over 100 crystals, our DFT code's and VASP's mean charges of an element differed by 0.01 e in the median, and by about 0.3 e at most, in perchlorates, where our DFT code's match a calculation with all the electrons."}, "notes": ["Sites are numbered by element in the order of the structure's list, and are given only where an element's atoms differ by 0.05 e or more.", "A Bader charge is not an oxidation state: in a salt it's usually smaller, and in an alloy it also counts how the atoms share the space.", "Our own script averages the atoms' charges, and gives any maximum of the density on a bond between two like atoms of a non-metal or metalloid to those atoms.", "The remaining notes are on the crystal's structure and ground state.", "In a chromate or an alkali metal's vanadate, the gap in r²SCAN can be too wide, as four were by 15 to 23% in our tests."], "caution": "The crystal's structure or ground state is in some doubt; see the notes after the results.", "structure": {"cell": {"a": 5.828, "b": 9.129, "c": 7.034}, "sites": [["Na", "4c", 0, 0.3174, 0.25], ["Cd", "4a", 0, 0, 0], ["V", "4c", 0, 0.6498, 0.25], ["O", "8f", 0, 0.2423, 0.5562], ["O", "8g", 0.242, 0.5373, 0.25]], "relaxed_in": "r²SCAN", "starting_structure": "a calculated one from the Materials Project"}, "values": {"mean_charges_e": {"Na": 0.89, "Cd": 1.4, "V": 2.24, "O": -1.13}, "charges_of_unlike_sites_e": {"O1": -1.09, "O2": -1.17}, "mean_basin_volumes_Å3": {"Na": 8.6, "Cd": 14.5, "V": 7.6, "O": 15.7}}, "ground_state": {"method": "r²SCAN", "program": "our DFT code", "energy_above_hull_meV_per_atom": 0, "magnetic_order": "none"}, "notes_on_the_results": {"notes": ["The remaining notes are on the crystal's structure and ground state.", "Learned potentials relaxed some other structures of this formula and put them higher, and DFT didn't calculate them, so one may still be lower."]}, "run_times": {"this_property": ["Our DFT code, r²SCAN single point with Bader charges (14 atoms, 192 k-points): 14 s on 4 vCPUs (AMD EPYC)."]}}